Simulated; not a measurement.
{"formula": "PtSi", "space_group": "Pnma", "property": "relaxed structure and ground state", "method": {"name": "r²SCAN", "program": "ABINIT 10.8.3", "in_general": "The crystal is relaxed with density functional theory in ABINIT, a plane-wave PAW code, using r²SCAN, a meta-GGA functional, with spin. DFT starts from a learned potential's guess (PET-MAD or PET-OMat) where that lies near the starting structure, and from the starting structure too where the guess goes far. A few collinear magnetic orders are tried wherever a moment survives, and the relaxation keeps the starting symmetry unless such an order lowers it. All this is at 0 K, for perfectly ordered crystals, without zero-point energy, spin–orbit coupling, a Hubbard U or long-range dispersion forces. ABINIT's PAW files are the JTH set, which was made with PBE."}, "structure": {"cell": {"a": 5.635, "b": 3.604, "c": 5.953}, "sites": [["Pt", "4c", 0.0078, 0.25, 0.194], ["Si", "4c", 0.3222, 0.25, 0.9178]], "relaxed_in": "r²SCAN", "starting_structure": "a measured one from the Crystallography Open Database", "before_relaxation": {"space_group": "Pnma", "cell": {"a": 5.577, "b": 3.587, "c": 5.916}, "sites": [["Pt", "4c", 0.0044, 0.25, 0.1922], ["Si", "4c", 0.323, 0.25, 0.917]]}}, "values": {"volume_Å3_per_atom": 15.11, "density_g_per_cm3": 12.26, "formation_energy_eV_per_atom": -0.693, "band_gap_eV": 0.0, "magnetic_order": "none"}, "measured": ["Measured at an unlisted temperature: a = 5.577 Å, b = 3.587 Å and c = 5.916 Å (Graeber et al., Acta Crystallographica B 29, 1991, 1973; COD 2106969). The relaxed volume is 2.1% larger. In the measured cell, the relaxed fractional coordinates put every atom within 0.03 Å of its measured place."], "notes_on_the_results": {"notes": ["Relaxed PtSi: space group Pnma, 8 atoms in the primitive cell, 15.11 Å³ per atom, 12.26 g/cm³", "Neighbours: Pt has 6 Si at 2.42 to 2.67 Å and 4 Pt (2 at 2.90 and 2 at 2.93 Å). Si has 6 Pt at 2.42 to 2.67 Å and 2 Si at 2.87 Å.", "Formation energy: −0.693 eV per atom, from fcc Pt (space group Fm-3m) and Si (space group Fd-3m).", "Magnetism: no moments. No lower state came from starting with parallel spins.", "Band gap (r²SCAN): none, so it is a metal. Its electrons could fill whole bands, but these overlap the next by at least 1.71 eV. The density of states at the Fermi level, averaged over about 0.1 eV, is 0.23 per eV per atom."]}, "run_times": {"this_calculation": ["ABINIT, r²SCAN single point, 4 runs (8 atoms): from 85 s (54 k-points, spin-polarised, light settings) to 3.5 min (192 k-points, spin-polarised, light settings) on 16 vCPUs (AMD EPYC), summing to 10 min.", "The learned potential PET-OMat, finite-difference Hessian to precondition DFT's relaxation, 2 runs (8 atoms): 8 to 10 s each on 4 vCPUs.", "ABINIT, r²SCAN relaxation, 2 runs (8 atoms): 5.0 min (160 k-points, 4 steps) and 6.9 min (400 k-points, 3 steps) on 16 vCPUs (AMD EPYC).", "ABINIT, r²SCAN single point with band energies (8 atoms, 400 k-points, bands at 198 k-points): 5.4 min on 16 vCPUs (AMD EPYC).", "Together these used 7.3 vCPU-hours."]}}